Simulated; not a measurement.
{"formula": "Mg5Al2Sb6", "space_group": "Pbam", "property": "relaxed structure and formation energy", "method": {"name": "r²SCAN+rVV10", "program": "dft"}, "notes": ["A learned potential took the relaxation's first steps, and DFT finished it. No distortion of lower symmetry was looked for, except any that an order of spins or orbitals brings, so the crystal may be unstable against one.", "The values with spin–orbit coupling rest on a further run, with no atom moved. All the others leave it out.", "The hull is built from a list of measured and predicted phases of these elements, in the same method. Most of those were relaxed by a learned potential and then loosely by DFT, which in a few left the potential's cell as it was.", "The states at the Fermi level are averaged over about 0.1 eV.", "A label such as Mg1 counts that element's sites, in the structure's order.", "The formation energy is relative to hcp Mg, fcc Al and rhombohedral Sb.", "Our list of phases has no other structure of this formula, so none was compared."], "values": {"formation_energy_eV_per_atom": -0.306, "energy_above_hull_meV_per_atom": 83, "cohesive_energy_eV_per_atom": 2.87, "band_gap_eV": 0.0, "states_at_fermi_level_per_eV_per_atom": 0.08, "unenhanced_sommerfeld_coefficient_mJ_per_K2_per_mol_of_atoms": 0.19, "density_g_per_cm3": 4.52, "volume_Å3_per_atom": 25.62, "magnetic_order": "none", "formation_energy_with_spin_orbit_eV_per_atom": -0.306, "band_gap_with_spin_orbit_eV": 0.0, "states_at_fermi_level_with_spin_orbit_per_eV_per_atom": 0.08, "dimensions_of_bonding": 3, "is_polar": false, "nearest_neighbours_Å": {"Al–Sb": 2.66, "Mg–Sb": 2.85}, "neighbours": {"Mg1": "6 Sb (2 at 2.87 and 4 at 3.16 Å) and 2 Mg at 3.34 Å", "Mg2": "6 Sb (3 at 3.00, 1 at 3.05 and 2 at 3.10 Å) and 1 Mg at 3.31 Å", "Mg3": "5 Sb (1 at 2.85, 2 at 2.95 and 2 at 3.01 Å) and 2 Mg at 3.31 and 3.34 Å", "Al": "4 Sb (2 at 2.66, 1 at 2.69 and 1 at 2.70 Å) [tetrahedron, angles 107 to 117°]", "Sb1": "2 Al at 2.66 Å and 4 Mg at 2.85 to 3.05 Å", "Sb2": "1 Al at 2.70 Å, 1 Sb at 2.85 Å and 4 Mg (2 at 2.95 and 2 at 3.10 Å)", "Sb3": "1 Al at 2.69 Å and 6 Mg (2 at 3.00, 2 at 3.01 and 2 at 3.16 Å)"}, "shortest_distances_of_other_pairs_Å": {"Mg–Al": 3.64}, "lowest_mixture_of_other_formulas": [{"formula": "Mg3Sb2", "space_group": "Ia-3", "share_of_atoms": 0.641, "formation_energy_eV_per_atom": -0.492, "structure_is_from": "the Materials Project"}, {"formula": "AlSb", "space_group": "F-43m", "share_of_atoms": 0.308, "formation_energy_eV_per_atom": -0.238, "structure_is_from": "the Materials Project"}, {"formula": "Sb", "share_of_atoms": 0.051}], "energy_above_that_mixture_meV_per_atom": 83}, "structure": {"cell": {"a": 11.559, "b": 13.298, "c": 4.333}, "sites": [["Mg", "2a", 0, 0, 0], ["Mg", "4g", 0.1171, 0.2475, 0], ["Mg", "4g", 0.2118, 0.4822, 0], ["Al", "4h", 0.1359, 0.7011, 0.5], ["Sb", "4g", 0.1315, 0.8165, 0], ["Sb", "4h", 0.0619, 0.4072, 0.5], ["Sb", "4h", 0.1644, 0.0971, 0.5]], "relaxed_in": "r²SCAN+rVV10", "before_relaxation": {"source": "a guess, made by putting other elements into another crystal's structure, and relaxing or resizing it with learned potentials", "space_group": "Pbam", "cell": {"a": 11.598, "b": 13.389, "c": 4.349}, "sites": [["Mg", "2a", 0, 0, 0], ["Mg", "4g", 0.1153, 0.2443, 0], ["Mg", "4g", 0.21, 0.4799, 0], ["Al", "4h", 0.1351, 0.7023, 0.5], ["Sb", "4g", 0.1332, 0.8169, 0], ["Sb", "4h", 0.0602, 0.4062, 0.5], ["Sb", "4h", 0.1676, 0.0963, 0.5]]}}, "notes_on_the_results": {"notes": ["The Mg₃Sb₂ in the mixture lies 7 meV per atom below its usual form, which is in space group P-3m1 (COD 1539534).", "The relaxed crystal is itself among the listed phases, one built by analogy with a form of Ca₅Al₂Sb₆.", "No moments survive from a start with parallel spins.", "It has no gap, as the valence and conduction bands overlap, by at least 0.24 eV.", "With spin–orbit coupling it has no gap, as the valence and conduction bands overlap by at least 0.26 eV. Without it there is none, as they overlap by at least 0.24 eV. The two overlaps come from different k-points, so a change in them needn't all be the coupling's."], "on_the_method": {"known_error": "On compounds with a large volume per atom in our tests, it missed measured formation enthalpies by 0.06 eV per atom and volumes by 1.7% on average. Its competing phases and elements may have used any of our builds. Put on one zero, their energies agreed within 0.13 meV per atom in nine of ten, but about one magnetic run in fifty ended in another state."}}, "run_times": {"relaxation_and_ground_state": ["The learned potential PET-MAD, first guess at the structure, which DFT may not use (26 atoms): 10 s on 4 vCPUs (Intel Xeon).", "r²SCAN+rVV10 single point, 4 runs (26 atoms): from 11 s (60 k-points, light settings) to 38 s (60 k-points, spin-polarised, light settings) on 16 vCPUs, summing to 76 s.", "r²SCAN+rVV10 relaxation (26 atoms, 72 k-points, 6 steps): 31 s on 16 vCPUs (AMD EPYC).", "r²SCAN+rVV10 single point with band energies, 3 runs (26 atoms, 84 k-points): from 14 s (bands at 8 k-points) to 41 s (bands at 99 k-points) on 16 vCPUs, summing to 73 s.", "r²SCAN+rVV10 single point with density of states (26 atoms, 32 k-points, 256-point k-mesh for the density of states): 39 s on 16 vCPUs (Intel Xeon).", "r²SCAN+rVV10+SOC single point with density of states (26 atoms, 32 k-points, 256-point k-mesh for the density of states): 51 s on 16 vCPUs (AMD EPYC).", "r²SCAN+rVV10+SOC single point with band energies (26 atoms, 32 k-points, bands at 15 k-points): 43 s on 16 vCPUs (AMD EPYC).", "Together these used 84 vCPU-minutes."]}}